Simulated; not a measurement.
{"formula": "Cs4CaMg3F12", "space_group": "R-3m", "property": "Seebeck coefficient against doping and temperature", "of": {"carriers": "holes"}, "method": {"name": "Boltzmann equation at a constant relaxation time, on r²SCAN's bands with spin–orbit coupling", "program": "The DFT code and BoltzTraP2 26.3.1", "known_error": "In our only tests with gaps over 1 eV in r²SCAN, on three oxides and TiCoSb, whose gaps reach 2.2 eV, it fell short of all 14 measured coefficients, typically by a third. Our checks add no k-points between the lines that a note describes, so a value can occasionally be off by several times what they show, above all where many bands cross near an edge, as in a supercell."}, "notes": ["Each mass is that of one parabolic band with as many holes and the same conductivity or Seebeck coefficient.", "The values without an axis are for grains of all orientations side by side.", "While one sign of carrier conducts, the coefficient depends on how the relaxation time changes with energy, and not on its length. The second set of values has scattering in proportion to the density of states, which in doped crystals missed measurements by more, nearly always falling short, and sometimes had the wrong sign.", "Doping only moves the Fermi level in the static crystal's bands, which is crude at 10²¹ per cm³. Phonon drag and polarons are left out, and whether the crystal can be so doped or so heated isn't calculated.", "The remaining notes are on the crystal's structure and ground state.", "The gap of a halide in r²SCAN is typically 25 to 35% too narrow, by our tests."], "caution": "Some of these results are doubtful; see the notes after them.", "values": {"net_doping_per_cm3": [1e+18, 1e+19, 1e+20, 1e+21], "seebeck_coefficient_microvolt_per_K": {"300 K": [813, 615, 416, 216], "600 K": [859, 661, 462, 263], "900 K": [894, 695, 497, 298]}, "seebeck_coefficient_with_scattering_by_density_of_states_microvolt_per_K": {"300 K": [810, 611, 412, 211], "600 K": [850, 652, 453, 254], "900 K": [882, 684, 486, 287]}, "seebeck_coefficient_by_axis_microvolt_per_K": {"a": {"300 K": [816, 618, 419, 218], "600 K": [856, 658, 460, 260], "900 K": [888, 689, 491, 292]}, "c": {"300 K": [758, 560, 362, 179], "600 K": [909, 711, 513, 323], "900 K": [975, 776, 578, 382]}}, "conductivity_over_relaxation_time_1e18_per_ohm_m_s": {"300 K": [0.0013, 0.013, 0.13, 1.2], "600 K": [0.00093, 0.0093, 0.093, 0.9], "900 K": [0.00072, 0.0072, 0.072, 0.7]}, "conductivity_over_relaxation_time_by_axis_1e18_per_ohm_m_s": {"a": {"300 K": [0.0018, 0.018, 0.18, 1.8], "600 K": [0.0013, 0.013, 0.13, 1.3], "900 K": [0.001, 0.01, 0.1, 0.97]}, "c": {"300 K": [0.00018, 0.0018, 0.018, 0.14], "600 K": [0.00013, 0.0013, 0.013, 0.13], "900 K": [0.00014, 0.0014, 0.014, 0.14]}}, "fermi_level_below_the_valence_band_top_eV": {"300 K": [-0.2, -0.14, -0.08, -0.01], "600 K": [-0.44, -0.32, -0.2, -0.07], "900 K": [-0.69, -0.51, -0.33, -0.15]}, "conductivity_mass_in_electron_masses": {"300 K": [22, 22, 22, 23], "600 K": [30, 30, 30, 31], "900 K": [39, 39, 39, 41]}, "seebeck_mass_in_electron_masses": {"300 K": [12, 12, 12, 11], "600 K": [8.5, 8.5, 8.4, 8.1], "900 K": [7.4, 7.4, 7.4, 7.2]}, "highest_power_factor_over_relaxation_time_1e10_W_per_m_K2_s": {"300 K": 5.7, "600 K": 6.2, "900 K": 6.2}, "doping_at_that_power_factor_per_cm3": {"300 K": 1e+21, "600 K": 1e+21, "900 K": 1e+21}, "seebeck_coefficient_at_that_power_factor_microvolt_per_K": {"300 K": 216, "600 K": 263, "900 K": 298}, "gap_of_these_bands_eV": 7.97}, "structure": {"cell": {"a": 6.236, "c": 29.892}, "sites": [["Cs", "6c", 0, 0, 0.1313], ["Cs", "6c", 0, 0, 0.2835], ["Ca", "3a", 0, 0, 0], ["Mg", "3b", 0, 0, 0.5], ["Mg", "6c", 0, 0, 0.409], ["F", "18h", 0.1383, 0.8617, 0.4565], ["F", "18h", 0.1573, 0.8427, 0.6246]], "relaxed_in": "r²SCAN", "starting_structure": "a measured one from the Crystallography Open Database"}, "ground_state": {"method": "r²SCAN", "program": "dft", "energy_above_hull_meV_per_atom": 0, "magnetic_order": "none"}, "notes_on_the_results": {"notes": ["The holes are so heavy that they may hop rather than move in bands, which the calculation assumes.", "The bands have a gap of 7.97 eV, against a gap of 7.98 eV without spin–orbit coupling.", "Within 0.3 eV of their top, the valence bands have maxima at Γ (one valley), at Γ (one valley, 0.03 eV lower), at the zone-boundary point k = (0.5, 0, 0.5) (3 valleys, 0.06 eV lower), at Γ (one valley, 0.11 eV lower) and further off at other points. Here k is in the reciprocal axes of the conventional cell. Valleys with a barrier of under 15 meV between them count as one. Where two bands cross, the interpolation can make the crossing look like a valley.", "The sums count the calculated bands' states within 1.2 eV of the band edges, with BoltzTraP2's limit on the Fermi function's argument (fd._FD_XMAX) set to 60. For the second set, our script finds the mean squared velocity at each energy in bins of 0.005 meV, on up to eight randomly shifted k-meshes.", "BoltzTraP2 interpolated the bands from 170 k-points that symmetry leaves distinct, and misses further points near the edges by about 1 meV. The crystal's lattice planes lie up to 10.0 Å apart, so each k-point near a band edge was put on a line of 12 across the zone, at right angles to those planes. As a check, the sums were repeated with lines of half as many, and with a Fourier series that is smoother from one line to the next, each time with other random shifts. That changes the given tables of Seebeck coefficients and conductivities by 3% or less, with a coefficient's size taken as at least 86 μV/K and at most 500.", "The highest power factor is sought among the dopings of 10¹⁷ to 10²¹ per cm³ that give the coefficient the carriers' own sign, and leave the Fermi level within 0.5 eV of the gap. At 300, 600 and 900 K it is still rising at one of those limits."]}, "run_times": {"this_property": ["r²SCAN+SOC single point with band energies, 3 runs (20 atoms, 32 k-points): from 10 s (bands at 16 k-points) to 39 s (bands at 56 k-points) on 16 vCPUs, summing to 66 s.", "r²SCAN+SOC single point with band energies (20 atoms, 32 k-points, bands at 106 k-points): 5.0 min on 16 vCPUs (Intel Xeon).", "BoltzTraP2, band interpolation and Boltzmann transport, 3 runs (20 atoms, 27 bands): from 38 s to 40 s (both of those: 170 irreducible k-points) on 4 vCPUs (AMD EPYC), summing to 1.9 min.", "BoltzTraP2, band interpolation and search for valleys (20 atoms, 27 bands, 70 irreducible k-points): 3 s on 4 vCPUs (Intel Xeon).", "Together these used 1.8 vCPU-hours."]}}